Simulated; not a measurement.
{"material": "amorphous SiO₂/largely crystalline HfO₂ with an oxide layer of 75% Ho and 25% Ba", "family": "dipole layers between amorphous silica and largely crystalline hafnia", "design": {"dopant": "Ba", "codopant": "Ho", "share": 75}, "added_cations_1e14_per_cm2": {"Ba": 1.81, "Ho": 5.44}, "method": "Learned potentials made this structure. NEP89 quenched the two films, and PET-MAD relaxed them, and then, with every mass set to 25 u, melted the middle of the stack at 5000 K, held it at 3200 K for 4.5 ps, cooled it to 1400 K in 9 ps and then to 100 K, and relaxed it. r²SCAN in our DFT code at 500 eV (PAW, Γ point, dipole correction) then relaxed it for up to 12 steps, towards 0.12 eV/Å. Atoms tagged 0 stayed where the potentials put them, and those tagged 2 moved as one body. The undoped stacks' and crystalline oxides' values were calculated beforehand in our DFT code, with the same PAW files. A threshold shift is the vacuum step of a blank, which is the same stack with a layer of HfO₂, less this stack's. The learned potential is poor for open 4f shells, so it melted Y in place of Ho, and only the DFT relaxation tells the two apart. There Ho is trivalent, with its 4f electrons held in the core, so their levels are left out of the gap.", "check_against_measurements": "This method missed its check: for six elements, differences between mean shifts were 0.32 V off, where 0.25 was allowed and predicting no change gives 0.44. That supports a large change's direction, and not its size. The other quantities are unchecked. No measured shift was compared for Ba. No measured shift was compared for Ho.", "limits": "There is no silicon channel, gate metal or fixed charge, and the layer was put at the interface by hand. The potentials have no explicit long-range electrostatics. PET-MAD's energies favour large dipoles more than r²SCAN's do, so it probably exaggerates differences between layers. The slab's free faces can set its gap. The melt's height is fixed by an assumed volume for each oxide, which the added thickness mostly repeats.", "note": "This is one small glass. Its step scatters from glass to glass by 0.6 to 1.2 V, depending on the layer, so only the mean of many is a prediction. A state's shares are as our DFT code divides it among the atoms, and another division would give other shares.", "caution": "Some of these results are doubtful; see the notes after them.", "zero_of_the_shifts": "The blank only adds HfO₂ to HfO₂, which should shift nothing, yet its vacuum step lies 0.26 ± 0.05 V from that of the stack with no layer, for an unknown cause. So the zero of these shifts is unsure by about that much, and those from the blank were mostly more negative than the measured ones.", "threshold_shift_of_all_cells_V": {"mean": -0.553, "standard_error": 0.078, "cells": 128, "mean_from_the_stack_with_no_layer": -0.289}, "r2SCAN": {"vacuum_step_hafnia_less_silica_eV": -1.857, "slab_gap_eV": 3.145, "highest_filled_state_shares": {"O": 0.95, "Si": 0.03, "Hf": 0.0, "Ho": 0.02, "Ba": 0.0}, "lowest_empty_state_shares": {"O": 0.39, "Si": 0.0, "Hf": 0.61, "Ho": 0.0, "Ba": 0.0}, "threshold_shift_V": 0.23, "largest_force_left_eV_per_angstrom": 0.188, "dopants": {"Ba": {"effective_coordination_number": 7.05, "oxygen_bond_angstrom": 2.833, "share_of_its_oxygens_on_Si": 0.56, "share_of_its_oxygens_on_Hf": 0.5}, "Ho": {"effective_coordination_number": 5.12, "oxygen_bond_angstrom": 2.23, "share_of_its_oxygens_on_Si": 0.46, "share_of_its_oxygens_on_Hf": 0.54}}, "Si_O_Si_bridges": 41, "oxygens_on_one_Si": 13, "O_O_bonds": 0}, "structure_from_the_learned_potentials": {"cell_angstrom": [10.5, 10.5, 29.0], "elements": "O O O Si O Si Si Si O O O O O O Si O Si Si O O O O O O Si O Si O O Si Si Si O Si O O O Si Si O O O O O O O O Si O O O Si O Si O O O O O O Si O Si O Si O Si O Si O Si O O O O O O O Hf O O O O O O Hf Hf Hf O Hf O Hf O O Hf O O O O O O O O O O Hf O O Hf O O O O Hf O Hf Hf O O O O Hf O Hf O O Hf O O O Hf Hf O O Hf Hf Hf Hf O Hf Hf O O Hf Ho O Ba O O O Ho Ho O O O O O O Ho Ho Ho Ba O", "tags": "1010001111111110011110001100010101011111001110111010111000000010011100001121121121221222111112221212112112221122111122222121122111112122222122211111111111111111111", "positions_angstrom": [[4.047, 7.565, 10.804], [4.009, 0.845, 5.705], [0.61, 0.928, 11.694], [4.506, 9.771, 5.82], [3.148, 3.468, 6.172], [2.521, 4.906, 6.769], [2.499, 4.808, 9.624], [8.782, 3.007, 9.13], [5.688, 0.77, 12.079], [8.482, 5.157, 11.318], [9.153, 2.184, 12.986], [9.254, 7.691, 12.312], [1.044, 5.445, 9.805], [5.618, 9.029, 12.867], [5.425, 2.356, 12.034], [4.399, 2.02, 8.065], [7.486, 9.611, 6.011], [3.65, 2.142, 9.517], [2.882, 1.457, 12.682], [2.957, 0.781, 10.097], [6.796, 7.718, 11.038], [7.993, 0.663, 5.87], [10.472, 0.589, 6.254], [8.596, 8.468, 5.597], [6.216, 9.816, 11.479], [5.878, 5.402, 10.605], [9.773, 7.464, 6.153], [3.448, 8.718, 5.109], [9.188, 4.302, 8.282], [2.221, 0.563, 11.527], [3.411, 1.947, 6.768], [7.167, 4.451, 10.86], [0.634, 7.739, 5.263], [10.32, 2.382, 11.84], [2.069, 1.305, 7.426], [2.5, 9.497, 11.876], [4.628, 1.124, 16.154], [6.462, 8.45, 14.245], [8.335, 8.322, 11.202], [7.289, 3.376, 9.649], [2.666, 6.396, 6.061], [0.243, 10.16, 8.65], [9.21, 8.376, 9.867], [2.409, 3.159, 9.456], [0.709, 3.631, 12.314], [9.349, 5.873, 6.08], [5.758, 9.782, 9.875], [2.473, 7.975, 11.188], [1.43, 8.181, 9.894], [8.902, 1.745, 8.148], [4.749, 2.66, 10.619], [9.834, 4.478, 6.794], [3.283, 4.966, 11.027], [7.817, 2.863, 13.627], [9.688, 2.663, 10.403], [1.863, 9.152, 6.949], [10.144, 7.732, 7.73], [6.03, 9.548, 5.238], [9.42, 3.087, 5.988], [0.948, 4.583, 6.943], [9.185, 1.55, 6.548], [3.348, 5.159, 8.126], [5.495, 6.958, 10.318], [7.209, 9.273, 7.574], [2.166, 7.961, 5.834], [7.005, 1.803, 14.493], [0.084, 8.576, 9.045], [6.875, 3.236, 12.129], [1.078, 0.036, 7.31], [4.611, 9.432, 7.418], [5.838, 8.989, 8.372], [5.655, 7.423, 8.761], [0.501, 4.456, 20.264], [3.164, 7.296, 16.469], [1.755, 4.366, 23.839], [5.752, 0.797, 20.209], [0.512, 7.989, 16.111], [4.194, 0.857, 23.889], [9.888, 0.686, 18.495], [8.921, 6.366, 19.076], [1.79, 2.62, 21.882], [8.099, 4.01, 19.049], [1.754, 0.866, 23.835], [7.006, 7.861, 23.84], [0.692, 0.731, 20.242], [5.631, 4.36, 22.366], [0.383, 4.363, 22.363], [8.3, 6.11, 23.463], [0.882, 6.154, 18.122], [6.834, 2.638, 19.745], [0.845, 9.61, 18.101], [2.059, 6.114, 19.779], [7.784, 9.382, 14.438], [4.196, 4.359, 23.89], [5.631, 0.859, 22.367], [9.444, 0.862, 23.891], [2.804, 4.576, 14.862], [1.792, 9.611, 21.881], [8.253, 1.131, 19.582], [9.447, 4.361, 23.889], [9.16, 0.609, 16.704], [0.76, 7.926, 20.212], [9.763, 2.614, 22.073], [3.077, 1.253, 19.326], [5.971, 6.006, 17.917], [8.298, 9.609, 23.465], [9.768, 9.614, 22.076], [4.515, 2.609, 22.076], [7.161, 9.744, 19.776], [2.886, 4.335, 19.304], [7.041, 6.112, 21.88], [9.766, 6.112, 22.07], [3.272, 7.682, 19.57], [6.988, 5.922, 19.569], [6.256, 7.882, 20.01], [9.9, 4.572, 18.443], [8.297, 2.611, 23.466], [4.516, 9.608, 22.073], [7.042, 9.606, 21.882], [7.006, 4.363, 23.836], [1.756, 7.86, 23.833], [4.648, 0.846, 18.128], [1.792, 6.108, 21.877], [8.614, 6.021, 15.087], [10.304, 6.088, 14.145], [4.516, 6.109, 22.073], [0.38, 0.865, 22.366], [6.162, 9.898, 18.004], [3.434, 9.624, 18.011], [5.868, 4.366, 20.314], [2.066, 9.466, 19.752], [1.81, 2.721, 19.771], [9.448, 7.859, 23.886], [8.894, 9.265, 18.928], [0.383, 7.86, 22.361], [5.634, 7.858, 22.366], [3.047, 6.108, 23.462], [3.046, 2.611, 23.464], [4.196, 7.858, 23.89], [9.855, 7.786, 17.905], [3.048, 9.608, 23.464], [7.04, 2.61, 21.883], [7.003, 0.86, 23.836], [2.171, 8.998, 16.494], [4.194, 0.303, 14.158], [7.848, 9.86, 11.558], [5.182, 3.987, 15.903], [4.758, 2.886, 13.388], [5.825, 2.48, 18.066], [0.291, 2.624, 18.371], [7.18, 0.236, 15.997], [4.927, 7.868, 17.715], [7.851, 4.244, 14.423], [1.792, 7.061, 12.295], [6.841, 6.89, 14.315], [9.763, 4.927, 16.497], [5.448, 9.022, 15.416], [2.335, 10.025, 14.883], [2.839, 3.876, 12.821], [0.029, 5.832, 11.739], [1.358, 5.86, 15.739], [10.311, 9.474, 13.796], [8.49, 7.42, 16.573]]}, "structure_after_r2SCAN": {"cell_angstrom": [10.5, 10.5, 29.0], "elements": "O O O Si O Si Si Si O O O O O O Si O Si Si O O O O O O Si O Si O O Si Si Si O Si O O O Si Si O O O O O O O O Si O O O Si O Si O O O O O O Si O Si O Si O Si O Si O Si O O O O O O O Hf O O O O O O Hf Hf Hf O Hf O Hf O O Hf O O O O O O O O O O Hf O O Hf O O O O Hf O Hf Hf O O O O Hf O Hf O O Hf O O O Hf Hf O O Hf Hf Hf Hf O Hf Hf O O Hf Ho O Ba O O O Ho Ho O O O O O O Ho Ho Ho Ba O", "tags": "1010001111111110011110001100010101011111001110111010111000000010011100001121121121221222111112221212112112221122111122222121122111112122222122211111111111111111111", "positions_angstrom": [[4.14, 7.646, 10.839], [4.009, 0.845, 5.705], [0.631, 0.986, 11.605], [4.506, 9.771, 5.82], [3.148, 3.468, 6.172], [2.521, 4.906, 6.769], [2.507, 4.855, 9.57], [8.736, 3.014, 9.094], [6.029, 0.929, 11.907], [8.536, 5.315, 11.096], [9.27, 2.338, 12.961], [9.04, 7.612, 12.664], [1.058, 5.5, 9.643], [5.656, 9.19, 12.67], [5.587, 2.458, 11.907], [4.399, 2.02, 8.065], [7.486, 9.611, 6.011], [3.657, 2.186, 9.494], [2.919, 1.547, 12.525], [2.989, 0.802, 10.01], [6.903, 7.672, 10.965], [7.993, 0.663, 5.87], [10.472, 0.589, 6.254], [8.596, 8.468, 5.597], [6.385, 9.928, 11.361], [5.865, 5.426, 10.589], [9.773, 7.464, 6.153], [3.448, 8.718, 5.109], [9.188, 4.302, 8.282], [2.238, 0.605, 11.43], [3.411, 1.947, 6.768], [7.218, 4.563, 10.736], [0.634, 7.739, 5.263], [10.38, 2.455, 11.744], [2.069, 1.305, 7.426], [2.512, 9.562, 11.773], [4.552, 1.387, 15.907], [6.398, 8.669, 14.108], [8.414, 8.192, 11.303], [7.243, 3.432, 9.566], [2.666, 6.396, 6.061], [0.243, 10.16, 8.65], [9.632, 8.092, 10.213], [2.41, 3.196, 9.481], [0.816, 3.697, 12.078], [9.349, 5.873, 6.08], [5.836, 9.826, 9.819], [2.552, 8.053, 11.087], [1.688, 8.222, 9.672], [8.902, 1.745, 8.148], [4.757, 2.741, 10.576], [9.834, 4.478, 6.794], [3.28, 5.102, 10.951], [7.941, 3.103, 13.509], [9.591, 2.673, 10.388], [1.863, 9.152, 6.949], [10.144, 7.732, 7.73], [6.03, 9.548, 5.238], [9.42, 3.087, 5.988], [0.948, 4.583, 6.943], [9.185, 1.55, 6.548], [3.348, 5.159, 8.126], [5.533, 6.991, 10.322], [7.209, 9.273, 7.574], [2.166, 7.961, 5.834], [7.121, 2.12, 14.441], [0.213, 8.535, 9.039], [6.983, 3.401, 12.032], [1.078, 0.036, 7.31], [4.611, 9.432, 7.418], [5.838, 8.989, 8.372], [5.655, 7.423, 8.761], [0.815, 4.526, 19.808], [3.432, 7.287, 16.102], [2.081, 4.427, 23.373], [6.067, 0.871, 19.776], [0.806, 8.062, 15.655], [4.52, 0.918, 23.423], [10.209, 0.741, 18.028], [9.187, 6.469, 18.624], [2.116, 2.68, 21.417], [8.392, 4.104, 18.628], [2.08, 0.927, 23.37], [7.332, 7.921, 23.374], [0.971, 0.791, 19.768], [5.957, 4.421, 21.9], [0.709, 4.423, 21.898], [8.625, 6.17, 22.998], [1.17, 6.214, 17.677], [7.17, 2.69, 19.273], [1.132, 9.651, 17.645], [2.36, 6.158, 19.307], [7.675, 9.67, 14.272], [4.522, 4.42, 23.424], [5.957, 0.919, 21.901], [9.77, 0.923, 23.426], [2.958, 4.571, 14.6], [2.118, 9.671, 21.416], [8.576, 1.183, 19.104], [9.773, 4.422, 23.424], [9.496, 0.665, 16.206], [1.065, 7.972, 19.758], [10.088, 2.674, 21.608], [3.371, 1.334, 19.004], [6.252, 6.092, 17.499], [8.624, 9.67, 22.999], [10.094, 9.675, 21.61], [4.84, 2.67, 21.61], [7.459, 9.797, 19.317], [3.183, 4.376, 18.799], [7.367, 6.172, 21.415], [10.092, 6.172, 21.604], [3.578, 7.717, 19.133], [7.275, 5.984, 19.13], [6.547, 7.946, 19.588], [10.161, 4.674, 17.969], [8.622, 2.672, 23.001], [4.842, 9.669, 21.608], [7.368, 9.666, 21.417], [7.332, 4.424, 23.371], [2.082, 7.92, 23.367], [4.865, 0.908, 17.774], [2.118, 6.168, 21.412], [8.769, 6.36, 14.541], [10.541, 5.896, 13.779], [4.842, 6.169, 21.608], [0.706, 0.925, 21.9], [6.399, 9.936, 17.6], [3.699, 9.688, 17.641], [6.152, 4.394, 19.835], [2.348, 9.506, 19.308], [2.067, 2.809, 19.3], [9.774, 7.92, 23.42], [9.191, 9.339, 18.464], [0.709, 7.921, 21.896], [5.96, 7.919, 21.901], [3.373, 6.169, 22.996], [3.372, 2.671, 22.999], [4.522, 7.919, 23.424], [10.126, 7.849, 17.431], [3.373, 9.668, 22.998], [7.366, 2.67, 21.418], [7.329, 0.92, 23.371], [2.486, 9.023, 16.072], [4.3, 0.539, 13.972], [8.019, 9.792, 11.418], [5.324, 4.184, 15.649], [4.86, 2.867, 13.258], [6.371, 2.309, 17.51], [0.565, 2.703, 17.891], [7.407, 0.554, 15.849], [5.176, 7.936, 17.299], [7.941, 4.546, 14.163], [1.771, 7.177, 12.145], [6.758, 7.115, 14.224], [9.879, 5.232, 16.135], [5.314, 9.234, 15.21], [2.449, 10.2, 14.574], [2.934, 3.847, 12.635], [0.125, 5.894, 11.552], [1.539, 5.93, 15.325], [10.29, 9.816, 13.791], [8.766, 7.715, 16.062]]}, "notes_on_the_results": {"known_limit": "Where our DFT code holds a lanthanide's 4f shell in the core, it uses pslibrary's PAW files with an added f projector. That projector was set by agreement with VASP, so a repeat in VASP isn't wholly independent. "}, "run_times": ["melt and quench of 2 cells with the learned potential PET-MAD, 64 runs (163 atoms): 2,783 to 5,676 s each on 4 vCPUs (AMD EPYC, Intel Xeon).", "r²SCAN relaxation in our DFT code, 128 runs (163 atoms): 131 to 1,271 s each on 16 vCPUs (AMD EPYC, Intel Xeon).", "HSE06 single point in our DFT code, 4 runs (163 atoms): 660 to 1,453 s each on 16 vCPUs (Intel Xeon)."]}